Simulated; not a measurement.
{"formula": "Ba2YAlTe5", "space_group": "Cmc2_1", "property": "spontaneous polarisation and its reversal", "method": {"name": "r²SCAN+rVV10, with a search for a non-polar structure from which the Berry phase could be followed, at 0 K", "program": "The DFT code, with our own scripts for that search", "known_error": "In our tests on eight crystals a second program repeated the reference's energy within about 4 meV per atom, but those references all had sound paths to their crystals, and lay less than 200 meV per atom above them."}, "notes": ["The reference was relaxed with its symmetry held, and is given with its own axes, origin and order of sites.", "The search went on to far references, which take a large shear, or a shift of over 1.2 Å for some atom or 0.56 Å as a root mean square.", "Of three far references that were found, DFT was given only the one that a learned potential, PET-OMat, chose after relaxing each itself. No value here is the potential's.", "References were sought only in the crystal's primitive cell. An antipolar order that needs a larger cell wasn't tried, and could lie far lower, even below the crystal.", "The values leave out spin–orbit coupling.", "The remaining notes are on the crystal's structure and ground state.", "The gap in r²SCAN+rVV10 is typically 20 to 30% too narrow, by our tests.", "With spin–orbit coupling a gap in r²SCAN+rVV10 is usually too narrow, so it needn't be nearer the real one than the gap without."], "caution": "Some of these results are doubtful; see the notes after them.", "values": {"spontaneous_polarisation_μC_per_cm2": null, "switching_barrier_upper_bound_meV_per_atom": null, "polar_well_depth_upper_bound_meV_per_atom": null, "ideal_switching_field_upper_bound_MV_per_cm": null, "reference_energy_above_the_crystal_meV_per_atom": 150, "reference_structure": {"space_group": "Cmcm", "cell": {"a": 4.641, "b": 20.962, "c": 13.212}, "sites": [["Ba", "8f", 0, 0.3922, 0.0559], ["Y", "4c", 0, 0.727, 0.25], ["Al", "4c", 0, 0.1112, 0.25], ["Te", "4a", 0, 0, 0], ["Te", "4c", 0, 0.5511, 0.25], ["Te", "4c", 0, 0.8637, 0.25], ["Te", "8f", 0, 0.2004, 0.0991]]}}, "structure": {"cell": {"a": 4.471, "b": 20.104, "c": 14.213}, "sites": [["Ba", "4a", 0, 0.1215, 0], ["Ba", "4a", 0, 0.126, 0.3597], ["Y", "4a", 0, 0.2034, 0.6604], ["Al", "4a", 0, 0.4393, 0.2617], ["Te", "4a", 0, 0.0429, 0.6563], ["Te", "4a", 0, 0.2972, 0.0162], ["Te", "4a", 0, 0.3122, 0.3151], ["Te", "4a", 0, 0.3515, 0.6787], ["Te", "4a", 0, 0.5011, 0.4199]], "relaxed_in": "r²SCAN+rVV10", "starting_structure": "a calculated one from the Alexandria database"}, "ground_state": {"method": "r²SCAN+rVV10", "program": "dft", "energy_above_hull_meV_per_atom": 0, "magnetic_order": "none"}, "notes_on_the_results": {"notes": ["No polarisation or barrier is given. The reference is a non-polar structure halfway to the reversed crystal, but it has no gap, or one under 0.15 eV, in r²SCAN+rVV10 (whose gaps are usually too narrow). Each atom is taken straight to a nearby place of its kind in the reversed copy, so routes on which a group turns far, and most on which layers slide, aren't tried.", "With no path to it, a reference this high says little of how firmly the crystal is polar, and no depth is given for the polar well.", "A far one, in space group C2/c, lies 254 meV per atom above the crystal. It gives no polarisation, since it has no gap, or one under 0.15 eV, in r²SCAN+rVV10 (whose gaps are usually too narrow)."]}, "run_times": {"this_property": ["r²SCAN+rVV10 relaxation, 6 runs (18 atoms): from 17 s (144 k-points, 2 steps) to 54 s (160 k-points, 5 steps) on 16 vCPUs (AMD EPYC), summing to 3.8 min.", "The learned potential PET-OMat, screening of polarisation-switching paths (18 atoms, 3 paths): 33 s on 4 vCPUs (AMD EPYC).", "Together these used 62 vCPU-minutes."]}}